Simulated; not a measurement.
{"formula": "Li2ZnS2", "space_group": "P3m1", "property": "spin–orbit splittings at the band edges", "method": {"name": "r²SCAN with spin–orbit coupling", "program": "dft", "known_error": "In our tests on 11 semiconductors with no atom heavier than tellurium, r²SCAN's split-off energies were typically 5% under the measured ones (in Carrier and Wei, arXiv:cond-mat/0403409), while its gaps are usually too narrow, and its spin splittings have had only one test against measurement (Sakano et al., arXiv:1205.3005)."}, "notes": ["The bands, and so the gap, were made self-consistent with spin–orbit coupling, with no atom moved.", "The remaining notes are on the crystal's structure and ground state.", "The gap in r²SCAN is typically 20 to 30% too narrow, by our tests."], "structure": {"cell": {"a": 3.881, "c": 6.333}, "sites": [["Li", "1a", 0, 0, 0], ["Li", "1b", "1/3", "2/3", 0.2938], ["Zn", "1c", "2/3", "1/3", 0.7289], ["S", "1a", 0, 0, 0.6033], ["S", "1c", "2/3", "1/3", 0.1011]], "relaxed_in": "r²SCAN", "starting_structure": "a calculated one, made by putting other elements into a structure from the Materials Project or the Crystallography Open Database and relaxing it with the learned potential PET-OMat"}, "values": {"r²SCAN_gap_without_the_coupling_eV": 2.77, "r²SCAN_gap_with_the_coupling_eV": 2.76, "valence_top_at": "Γ", "conduction_bottom_at": "Γ", "valence_split_off_energy_eV": 0.07, "valence_spin_splitting_meV": 0, "valence_spin_splitting_coefficient_α_eV_Å": "under 0.05", "conduction_spin_splitting_meV": 0, "conduction_spin_splitting_coefficient_α_eV_Å": "under 0.05"}, "ground_state": {"method": "r²SCAN", "program": "dft", "energy_above_hull_meV_per_atom": 42, "magnetic_order": "none"}, "notes_on_the_results": {"notes": ["Without the coupling, the valence edge at Γ has three levels within 129 meV. With it, the second pair of levels there lies 112 meV lower than the first, and the third 166 meV lower. That fits one threefold level which the crystal field has split, with a split-off energy of 70 meV, though the levels' orbitals weren't examined.", "Without the coupling, the conduction edge isn't a threefold level that lies clear of the other bands, so it gets no split-off energy.", "Spins at the valence edge: the band's two branches lie within 1 meV of each other. Near Γ they have no splitting that is linear in k, or one with a coefficient under 0.05 eV Å. The fit gives about 0.014, which is too small to be resolved here.", "Spins at the conduction edge: the band's two branches lie within 1 meV of each other. Near Γ they have no splitting that is linear in k, or one with a coefficient under 0.05 eV Å. The fit gives about 0.006, which is too small to be resolved here."]}, "run_times": {"this_property": ["r²SCAN+SOC single point with band energies (5 atoms, 144 k-points, with a search for the band edges over many further k-points): 15 s on 16 vCPUs (Intel Xeon)."]}}